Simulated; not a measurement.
{"conductor": "IrAl (CsCl type)", "boundary": "Σ9 (221)[1-10] symmetric tilt boundary", "disorientation_deg": 38.9, "series": ["The resistance of grain boundaries in IrAl (CsCl type): symmetric tilt about [1-10]", "The resistance of grain boundaries in IrAl (CsCl type): the misorientation of the (114) twin, on other planes through [1-10]", "The resistance of the Σ9 (221)[1-10] symmetric tilt boundary in cubic conductors"], "method": "Landauer transmission at zero bias between two semi-infinite perfect crystals, from plane-wave PAW DFT in our DFT code, in r²SCAN, PBEsol, LAK (the meta-GGA of Lebeda, Aschebrock and Kümmel) and PBEsol+SOC (with spin–orbit coupling), all on one structure. The junction's potential comes from a slab of 99 atoms, with about 15 Å or more of each crystal, k-points that span 38 Å or more, a Gaussian smearing of 0.1 eV and no search for lower electronic states. The program then solved that slab again with Fermi–Dirac occupations at 300 K, on k-points that it chose for an error of 1% in the resistance (303 inequivalent ones in r²SCAN, where the table of runs counts the first run's). Each crystal's potential comes from a bulk run of its own. The plane waves fade out smoothly around 570 eV in r²SCAN, 330 eV in PBEsol, 570 eV in LAK and 330 eV in PBEsol+SOC. The conductance per area, G, is averaged over the electrons' energies at 300 K, with the atoms at rest, and is summed over 1,224 inequivalent k-points in r²SCAN, which the program refined. With G₁ and G₂ the perfect crystals' ballistic conductances, the specific resistance is 1/G − (1/G₁ + 1/G₂)/2, a formula that takes the arriving electrons' directions to be randomised. 1 fΩ m² is 10⁻¹⁵ Ω m².", "structure_found_by": "The clean boundary is flat, ordered and at 0 K. 735 trials on interatomic potentials, ranked by the learned potential PET-MAD, proposed its forms, at the crystal's own composition. r²SCAN relaxed the best in a periodic bicrystal, whose boundaries are about 13 Å apart, and this is the lowest that ended soundly, or the simplest that ties with it. It was then set between two perfect crystals at r²SCAN's lattice, which were held at the offset of that bicrystal's grains, and r²SCAN relaxed the 20 Å between them again, in a slab with about 7 Å or more of each.", "tests": "On 15 ordered grain boundaries in 11 conductors, 25 Å of each crystal in the slab changed the resistance by at most 0.5%. Relaxing a region about 10 Å thicker around each of those boundaries changed its resistance by at most 2%. As a second code, SIESTA with TBtrans repeated 200 of our smaller ordered boundaries in PBEsol, on the same structures and by the same formula. Of those, 95 had a guest, and 183 were drawn at random. It gave no result on 2 more. Our DFT code's whole resistance differed from SIESTA's by a median 1.3%, and by at most 20%.", "lab_check": "We found no usable measurement of the resistance of a boundary or fault in such a compound. On elemental metals' clean boundaries this method missed its lab check, as in earlier studies, since real polycrystals resisted up to several times as much.", "doubts": ["Some of these results are doubtful; see the notes after them."], "results": {"r²SCAN": {"specific_resistance_fOhm_m2": 5.27, "conductance_per_fOhm_m2": 0.1176, "perfect_crystal's_ballistic_conductance_per_fOhm_m2": 0.309, "percent_of_channels_reflected": 62.0, "program's_estimate_of_the_k_sum's_error_in_the_conductance_percent": 0.7}, "PBEsol": {"specific_resistance_fOhm_m2": 4.31, "conductance_per_fOhm_m2": 0.1354, "perfect_crystal's_ballistic_conductance_per_fOhm_m2": 0.325, "percent_of_channels_reflected": 58.4, "program's_estimate_of_the_k_sum's_error_in_the_conductance_percent": 0.7}, "LAK": {"specific_resistance_fOhm_m2": 8.04, "conductance_per_fOhm_m2": 0.08633, "perfect_crystal's_ballistic_conductance_per_fOhm_m2": 0.282, "percent_of_channels_reflected": 69.4, "program's_estimate_of_the_k_sum's_error_in_the_conductance_percent": 0.8}, "PBEsol+SOC": {"specific_resistance_fOhm_m2": 5.96, "conductance_per_fOhm_m2": 0.1084, "perfect_crystal's_ballistic_conductance_per_fOhm_m2": 0.307, "percent_of_channels_reflected": 64.6, "program's_estimate_of_the_k_sum's_error_in_the_conductance_percent": 0.8}}, "range_across_methods_as_percent_of_their_mean": 63.2, "resistivity_that_one_such_boundary_across_a_line_every_10_nm_would_add_uOhm_cm": {"r²SCAN": 52.7, "PBEsol": 43.1, "LAK": 80.4, "PBEsol+SOC": 59.6}, "copper_calculated_likewise": {"boundary": "Σ5 (210)[001] symmetric tilt boundary", "specific_resistance_fOhm_m2": {"r²SCAN": 0.142, "PBEsol": 0.14, "LAK": 0.146}, "this_boundary's_over_that": {"r²SCAN": 37, "PBEsol": 31, "LAK": 55}}, "the_boundary": {"about": "In r²SCAN, for the clean boundary in the periodic bicrystal. A bond joins unlike atoms within 3.24 Å. An atom is disturbed if its neighbours lie, as a root mean square, over a tenth of the shortest bond from their places in either grain.", "lattice_constants_A": [2.994, 2.994, 2.994], "energy_J_m2": 1.527, "excess_volume_A3_per_A2": 0.48, "repeat's_area_A2": 26.9, "the_boundary's_plane_is": "a mirror", "disturbed_atoms_per_nm2": 40.9, "net_bonds_missing_per_nm2": 22.3, "shortest_distances_A": {"bicrystal": {"Al–Al": 2.81, "Al–Ir": 2.4, "Ir–Ir": 2.69}, "bulk": {"Al–Al": 2.99, "Al–Ir": 2.59, "Ir–Ir": 2.99}}}, "its_electrons": {"method": "r²SCAN", "percent_reflected_at_0.15_eV_below_the_Fermi_level_at_it_and_0.15_eV_above": [78, 59, 56], "least_and_most_Bader_charge_e": {"between_the_crystals": {"Al": [2.04, 2.33], "Ir": [-2.58, -2.02]}, "in_the_lower_crystal": {"Ir": -2.33, "Al": 2.33}}}, "structure": {"repeat_in_the_plane_A": [[4.2336, 0.0, 0.0], [2.1168, 6.3504, 0.0]], "lower_crystal": {"fills_the_heights_below_A": 3.483, "vectors_A": [[4.2336, 0.0, 0.0], [-2.1168, 6.3504, 0.0], [0.0, -2.8224, 0.9979]], "atoms_A": [["Ir", 3.175, 3.881, 4.232], ["Al", 3.175, 3.175, 6.726]]}, "atoms_between_A": [["Al", 5.292, 5.293, 3.72], ["Ir", 3.175, 3.884, 4.232], ["Al", 1.058, 2.474, 4.722], ["Ir", 3.175, 1.062, 5.23], ["Al", 3.175, 6.002, 5.727], ["Ir", 5.292, 4.591, 6.209], ["Al", 3.175, 3.182, 6.725], ["Ir", 1.058, 1.773, 7.217], ["Al", 3.175, 0.357, 7.743], ["Ir", 3.175, 5.295, 8.19], ["Al", 5.292, 3.906, 8.705], ["Ir", 3.175, 2.495, 9.21], ["Al", 1.058, 1.066, 9.718], ["Ir", 5.292, 5.994, 10.16], ["Al", 3.175, 4.588, 10.78], ["Ir", 5.292, 3.22, 11.169], ["Al", 3.175, 1.738, 11.751], ["Ir", 1.058, 0.319, 12.102], ["Al", 5.292, 5.636, 13.452], ["Al", 1.058, 2.452, 13.452], ["Ir", 3.175, 3.964, 13.452], ["Ir", 1.058, 0.319, 14.803], ["Al", 3.175, 1.738, 15.154], ["Ir", 5.292, 3.22, 15.736], ["Al", 3.175, 4.588, 16.125], ["Ir", 5.292, 5.994, 16.745], ["Al", 1.058, 1.066, 17.187], ["Ir", 3.175, 2.495, 17.695], ["Al", 5.292, 3.906, 18.2], ["Ir", 3.175, 5.295, 18.715], ["Al", 3.175, 0.357, 19.162], ["Ir", 1.058, 1.773, 19.688], ["Al", 3.175, 3.182, 20.18], ["Ir", 5.292, 4.591, 20.696], ["Al", 3.175, 6.002, 21.178], ["Ir", 3.175, 1.062, 21.675], ["Al", 1.058, 2.474, 22.182], ["Ir", 3.175, 3.884, 22.673], ["Al", 5.292, 5.293, 23.185]], "upper_crystal": {"fills_the_heights_above_A": 23.422, "vectors_A": [[-4.2336, 0.0, 0.0], [2.1168, -6.3504, 0.0], [0.0, 2.8224, 0.9979]], "atoms_A": [["Ir", 3.175, 2.47, 17.684], ["Al", 3.175, 3.175, 20.179]]}}, "notes_on_the_results": {"doubts": ["In r²SCAN, PBEsol, LAK and PBEsol+SOC: a crystal's potential in the slab strays from its bulk's by over 0.15 eV somewhere, so the slab may be too short.", "In the transmission's longer slab r²SCAN leaves a force of 0.16 eV/Å on a relaxed atom."]}, "run_times": ["r²SCAN relaxation between two leads, in our DFT code (67 atoms): 9 s on one H200.", "r²SCAN transmission in our DFT code (99 atoms): 290 s on one H200.", "PBEsol transmission in our DFT code (99 atoms): 171 s on one H200.", "LAK transmission in our DFT code (99 atoms): 499 s on one H200.", "PBEsol+SOC transmission in our DFT code (99 atoms): 591 s on one H200."]}